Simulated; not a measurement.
{"formula": "AmSi2O2N2", "space_group": "P1", "property": "band gap", "method": {"name": "HSE06, without phonons or spin–orbit coupling", "program": "our DFT code", "known_error": "We have no test on such magnets, and in our tests on four magnetic dioxides of actinides HSE06 missed the measured gap by 0.3 eV on average."}, "notes": ["With americium this gap may depend on the code: in our one test, of its diiodide, VASP's was 0.4 eV narrower than our DFT code's.", "Spin–orbit coupling, which is left out, splits the 5f bands of americium, and may change this gap markedly.", "HSE06 with spin–orbit coupling isn't set up here for magnets.", "The remaining notes are on the crystal's structure and ground state.", "Rough estimates, from structures that learned potentials relaxed, put some other structures of this formula higher, and DFT didn't calculate them.", "Nearly all the compounds of Am from which the hull is built are copies of like elements' compounds, so a missing competing phase is likelier than usual.", "A partly filled 5f shell has several states in r²SCAN, and a calculation can end in one that is up to 0.1 eV per atom above the lowest, with another gap and another ranking of the magnetic orders. In our tests against measurement, r²SCAN bound trivalent americium too weakly, by about 0.8 eV for each Am atom, and tetravalent by 0.4. So it can make americium divalent where it really isn't.", "The ground state's moments on americium are the spins alone, without the orbital moments that spin–orbit coupling brings. In trivalent americium, the usual kind, the orbital moment cancels the spin, so americium may really have no moment.", "r²SCAN puts the filled 5f levels of americium too high and the empty ones too low, so the real gap may be much wider than r²SCAN's.", "r²SCAN can choose the wrong magnetic order, or give one to a crystal that really has none."], "caution": "The crystal's structure or ground state is in some doubt; see the notes after the results.", "structure": {"cell": {"a": 7.104, "b": 7.302, "c": 7.253, "alpha": 88.71, "beta": 84.77, "gamma": 75.97}, "sites": [["Am", "1a", 0, 0, 0], ["Am", "1a", 0.0152, 0.0102, 0.5091], ["Am", "1a", 0.5213, 0.8995, 0.7472], ["Am", "1a", 0.5345, 0.9108, 0.2582], ["Si", "1a", 0.1473, 0.3575, 0.1837], ["Si", "1a", 0.2308, 0.3549, 0.7724], ["Si", "1a", 0.3507, 0.552, 0.4373], ["Si", "1a", 0.4349, 0.5556, 0.0235], ["Si", "1a", 0.6494, 0.3481, 0.6853], ["Si", "1a", 0.7398, 0.3527, 0.2733], ["Si", "1a", 0.8442, 0.5615, 0.9309], ["Si", "1a", 0.9327, 0.562, 0.5217], ["O", "1a", 0.2018, 0.1387, 0.2473], ["O", "1a", 0.2012, 0.1424, 0.7586], ["O", "1a", 0.3326, 0.7663, 0.5053], ["O", "1a", 0.3311, 0.7784, 0.0169], ["O", "1a", 0.7329, 0.1345, 0.7545], ["O", "1a", 0.751, 0.1296, 0.2627], ["O", "1a", 0.782, 0.7797, 0.9961], ["O", "1a", 0.8009, 0.7741, 0.5026], ["N", "1a", 0.0158, 0.5213, 0.7413], ["N", "1a", 0.138, 0.5146, 0.364], ["N", "1a", 0.2926, 0.4016, 0.991], ["N", "1a", 0.4171, 0.3894, 0.6131], ["N", "1a", 0.5193, 0.506, 0.2426], ["N", "1a", 0.6348, 0.5131, 0.8583], ["N", "1a", 0.7999, 0.3947, 0.4934], ["N", "1a", 0.9144, 0.4035, 0.1092]], "relaxed_in": "r²SCAN", "starting_structure": "a guess, made by putting other elements into another crystal's structure, with its cell estimated from like compounds, by learned potentials and a fit to DFT's volumes"}, "values": {"band_gap_eV": 1.51, "gap_type": "direct", "valence_top_at": "Γ", "conduction_bottom_at": "Γ", "least_direct_gap_eV": 1.51, "band_gap_with_spin_orbit_eV": null}, "ground_state": {"method": "r²SCAN", "program": "our DFT code", "energy_above_hull_meV_per_atom": 0, "band_gap_eV": 0.36, "band_gap_with_spin_orbit_eV": 0.0, "magnetic_order": "ferromagnetic", "kind_of_order_is_decided_in_this_method": false}, "notes_on_the_results": {"notes": ["Both edges belong to the majority spin.", "The remaining notes are on the crystal's structure and ground state.", "The magnetic order is undecided, since the lowest states are too close to rank with confidence.", "The gap depends on the order: in r²SCAN and on the same k-points, another state, with opposed spins and no net moment, has a gap that is 0.13 eV wider."]}, "run_times": {"this_property": ["Our DFT code, HSE06 single point with band energies (28 atoms, 3×3×3 k-mesh, bands at 7 k-points, spin-polarised): 22 min on 16 vCPUs (Intel Xeon).", "Our DFT code, PBEsol+U single point (28 atoms, 8 k-points, spin-polarised): 36 s on 4 vCPUs (Intel Xeon).", "Our DFT code, HSE06 single point (28 atoms, 3×3×3 k-mesh, spin-polarised): 9.2 min on 16 vCPUs (Intel Xeon).", "Together these used 8.3 vCPU-hours."]}}